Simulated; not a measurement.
{"formula": "Na2S2", "space_group": "P-62m", "property": "phonon spectrum", "method": {"name": "harmonic phonons by finite displacements in r²SCAN", "program": "The DFT code for the forces and phonopy 4.13 for the interpolation, with our own scripts for the force constants and sums", "known_error": "In our tests of r²SCAN on insulators without moments, the highest optical frequency at Γ, without any longitudinal shift, was typically 1.3% from the measured one (91 crystals) and the entropy at 298 K 1.2% (62), with nine in ten within about 6 and 4%, but one soft polar mode was 30% too low."}, "notes": ["The force constants are from frozen waves at 4 distinct wavevectors, on a superlattice that is at least 10 Å across.", "The LO–TO splitting is from Born charges and ε∞ found by perturbation theory with r²SCAN.", "The sums over the modes are given whether or not the crystal survives to each temperature, and leave out anharmonicity and thermal expansion.", "An instability between the calculated wavevectors could be missed, as could a weak one to a uniform strain.", "The Debye temperature is that of a Debye spectrum with the same mean frequency, and can lie far from the usual one, which rests on the sound waves.", "The dispersion's lines are in the reciprocal axes of the conventional cell, and run from Γ up to the wave that doubles the primitive cell. A point with * is interpolated, which is least sure for the lowest branches, and can make a real mode imaginary. At ζ = 0 the longitudinal modes have their shift for that direction.", "The remaining notes are on the crystal's structure and ground state.", "The gap in r²SCAN is typically 20 to 30% too narrow, by our tests."], "structure": {"cell": {"a": 7.587, "c": 5.364}, "sites": [["Na", "3f", 0.3102, 0, 0], ["Na", "3g", 0.644, 0, 0.5], ["S", "2e", 0, 0, 0.3016], ["S", "4h", "1/3", "2/3", 0.1999]], "relaxed_in": "r²SCAN", "starting_structure": "a calculated one from the Materials Project"}, "values": {"has_imaginary_modes": false, "highest_frequency_cm-1": 482, "optical_frequencies_at_gamma_cm-1": [76, 81, 89, 89, 114, 114, 125, 125, 131, 131, 138, 138, 144, 148, 150, 150, 150, 163, 163, 164, 164, 185, 185, 185, 207, 207, 212, 212, 213, 215, 460, 461, 480], "frequencies_at_zone_boundary_cm-1": {"M": [51, 54, 72, 73, 74, 81, 102, 108, 109, 116, 117, 127, 129, 130, 135, 138, 138, 148, 156, 157, 159, 161, 164, 167, 171, 176, 183, 210, 212, 215, 223, 251, 254, 460, 460, 480], "A": [67, 67, 87, 87, 116, 116, 125, 125, 131, 131, 132, 132, 132, 137, 139, 156, 167, 167, 167, 171, 174, 174, 186, 190, 190, 194, 206, 206, 207, 213, 213, 219, 219, 463, 464, 482], "L": [83, 85, 90, 92, 98, 100, 106, 107, 110, 121, 123, 124, 143, 151, 152, 155, 157, 159, 168, 175, 177, 181, 188, 198, 200, 205, 205, 206, 211, 211, 212, 218, 220, 463, 464, 482]}, "dispersion_cm-1": {"(ζ, 0, 0)": {"ζ = 0": [0, 0, 0, 76, 81, 89, 89, 114, 114, 125, 125, 131, 131, 138, 138, 144, 148, 150, 150, 150, 163, 164, 164, 167, 185, 185, 185, 207, 212, 212, 213, 215, 274, 460, 461, 480], "ζ = 1/4*": [28, 36, 63, 71, 76, 94, 102, 105, 109, 113, 115, 128, 131, 137, 137, 139, 143, 146, 153, 155, 160, 166, 168, 172, 175, 179, 184, 208, 211, 212, 221, 231, 268, 460, 461, 480], "ζ = 1/2": [51, 54, 72, 73, 74, 81, 102, 108, 109, 116, 117, 127, 129, 130, 135, 138, 138, 148, 156, 157, 159, 161, 164, 167, 171, 176, 183, 210, 212, 215, 223, 251, 254, 460, 460, 480]}, "(ζ, ζ, 0)": {"ζ = 0": [0, 0, 0, 76, 81, 89, 89, 114, 114, 125, 125, 131, 131, 138, 138, 144, 148, 150, 150, 150, 163, 164, 164, 167, 185, 185, 185, 207, 212, 212, 213, 215, 274, 460, 461, 480], "ζ = 1/3*": [59, 59, 62, 68, 70, 70, 104, 104, 109, 127, 127, 132, 138, 138, 139, 139, 139, 141, 148, 153, 153, 163, 166, 166, 168, 168, 173, 213, 213, 215, 244, 244, 247, 460, 460, 480], "ζ = 1/2": [51, 54, 72, 73, 74, 81, 102, 108, 109, 116, 117, 127, 129, 130, 135, 138, 138, 148, 156, 157, 159, 161, 164, 167, 171, 176, 183, 210, 212, 215, 223, 251, 254, 460, 460, 480]}, "(0, 0, ζ)": {"ζ = 0": [0, 0, 0, 76, 81, 89, 89, 114, 114, 125, 125, 131, 131, 138, 138, 148, 150, 150, 150, 163, 163, 164, 164, 185, 185, 185, 198, 207, 207, 212, 212, 213, 215, 460, 461, 480], "ζ = 1/4*": [44, 44, 87, 90, 90, 113, 120, 120, 120, 123, 123, 129, 129, 131, 131, 150, 155, 164, 164, 166, 166, 175, 175, 180, 197, 200, 200, 201, 208, 208, 209, 216, 216, 461, 463, 481], "ζ = 1/2": [67, 67, 87, 87, 116, 116, 125, 125, 131, 131, 132, 132, 132, 137, 139, 156, 167, 167, 167, 171, 174, 174, 186, 190, 190, 194, 206, 206, 207, 213, 213, 219, 219, 463, 464, 482]}}, "density_of_states": {"bin_width_cm-1": 25, "percent_of_modes": [0, 1, 4, 11, 15, 13, 19, 10, 15, 3, 1, 0, 0, 0, 0, 0, 0, 0, 6, 3]}, "mean_frequency_cm-1": 177, "mean_frequency_by_element_cm-1": {"Na": 159, "S": 194}, "debye_temperature_of_the_mean_frequency_K": 339, "widest_gap_cm-1": 186, "branch_groups": [{"branches": 33, "range_cm-1": [0, 274], "kinetic_energy_percent": {"Na": 55, "S": 45}}, {"branches": 2, "range_cm-1": [460, 464], "kinetic_energy_percent": {"S": 100}}, {"branches": 1, "range_cm-1": [480, 482], "kinetic_energy_percent": {"S": 100}}], "zero_point_energy_meV_per_atom": 32.8, "vibrational_free_energy_meV_per_atom": {"50 K": 32, "100 K": 29, "200 K": 10, "298 K": -19, "600 K": -151, "1000 K": -385}, "vibrational_entropy_J_per_K_mol_atoms": {"50 K": 3.0, "100 K": 10.9, "200 K": 24.0, "298 K": 33.0, "600 K": 49.7, "1000 K": 62.3}, "isochoric_heat_capacity_J_per_K_mol_atoms": {"50 K": 7.0, "100 K": 15.7, "200 K": 21.5, "298 K": 23.2, "600 K": 24.5, "1000 K": 24.8}, "isochoric_specific_heat_at_298_K_J_per_g_K": 0.842, "mean_on_site_force_constant_N_per_m": {"Na": 37, "S": 103}, "rms_displacement_along_one_axis_at_298_K_Å": {"Na": 0.14, "S": 0.129}, "rms_displacement_along_one_axis_at_0_K_Å": {"Na": 0.072, "S": 0.062}, "rms_displacement_by_axis_at_298_K_Å": {"Na": {"c": 0.146, "perpendicular to c": 0.136}, "S": {"c": 0.119, "perpendicular to c": 0.134}}}, "measured": ["Measured on Na2S2 (P63/mmc): highest zone-centre phonon 450 cm⁻¹ (powder, Raman).", "Measured: standard entropy 25 cal/(mol K), or 26.2 J/(K·mol of atoms) (298 K).", "Measured: standard entropy 25 cal/(mol K) (298 K)."], "ground_state": {"method": "r²SCAN", "program": "dft", "energy_above_hull_meV_per_atom": 0, "magnetic_order": "none"}, "notes_on_the_results": {"notes": ["The optical frequencies at Γ are without the shift of the longitudinal modes, which takes none above the highest.", "The zone's boundary is listed only where a wave doubles the cell. The softest mode there has 74% of its kinetic energy on S and 26% on Na, and moves the atoms mostly along c. S moves furthest."]}, "run_times": {"this_property": ["r²SCAN single point, 9 runs (12 atoms, 96 k-points): 15 to 24 s each on 4 vCPUs (AMD EPYC), summing to 3.3 min.", "r²SCAN single point, 25 runs (24 atoms, 48 k-points): 11 to 17 s each on 16 vCPUs (AMD EPYC), summing to 5.8 min.", "r²SCAN DFPT permittivity and Born charges with their ground state (12 atoms, 80 k-points, 175-point k-mesh for the density and further k-points of its own for the field's response): 24 s on 16 vCPUs (AMD EPYC).", "phonopy, phonon spectrum and thermal properties from given force constants (12 atoms): 2 s on 4 vCPUs (AMD EPYC).", "phonopy, phonon density of states from given force constants (12 atoms): 2 s on 4 vCPUs (AMD EPYC).", "phonopy, phonon dispersion from given force constants (12 atoms): 1 s on 4 vCPUs (AMD EPYC).", "Together these used 1.9 vCPU-hours."]}}